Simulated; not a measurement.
{"formula": "La2YRhPd2Sn3", "space_group": "Amm2", "property": "electric field gradients and quadrupole couplings", "method": {"name": "r²SCAN", "program": "our DFT code", "known_error": "In our tests on 74 crystals, 83 quadrupole couplings of various elements lay typically 10% from the measured ones, and within 25% four times in five, though small ones can be far off."}, "notes": ["The gradients are for atoms at rest. Vzz is the tensor's principal value of largest size. A coupling is the size of eQVzz/h, for the isotope's tabulated quadrupole moment Q (Stone, IAEA, INDC(NDS)-0833, 2021). A site's number counts its element's sites in the structure's order.", "Spin–orbit coupling is left out, which can move the gradients at and beside Sn. In our tests it moved some heavy elements' by next to nothing, and Bi's in Bi₂Se₃ by over half.", "The gradient at Pd is what is left of large parts that cancel. In our repeats of gradients over 0.3 × 10²¹ V/m² that passed our other checks, our DFT code's and VASP's sizes differed by over a quarter at 3 of 36 sites of Pd and 12 of 55 of Pt."], "caution": "Some of these results are doubtful; see the notes after them.", "values": {"sites": {"La": {"Vzz_1e21_V_per_m2": 6.5, "asymmetry": 0.33, "Vzz_axis": "at 42° to its shortest bond (to Pd)", "isotope": "139La", "quadrupole_coupling_size_MHz": 32.4, "highest_NQR_line_MHz": 6.86}, "Y": {"Vzz_1e21_V_per_m2": 1.24, "asymmetry": 0.08}, "Rh": {"Vzz_1e21_V_per_m2": 2.94, "asymmetry": 0.51}, "Pd": {"Vzz_1e21_V_per_m2": 18.3, "asymmetry": 0.01, "isotope": "105Pd", "quadrupole_coupling_size_MHz": 293, "highest_NQR_line_MHz": 87.8}, "Sn1": {"Vzz_1e21_V_per_m2": 11.1, "asymmetry": 0.03}, "Sn2": {"Vzz_1e21_V_per_m2": 8.78, "asymmetry": 0.91}}}, "structure": {"cell": {"a": 4.129, "b": 13.231, "c": 7.574}, "sites": [["La", "4d", 0, 0.2061, 0], ["Y", "2a", 0, 0, 0.3871], ["Rh", "2a", 0, 0, 0.7865], ["Pd", "4e", 0.5, 0.1623, 0.2936], ["Sn", "2b", 0.5, 0, 0.0425], ["Sn", "4e", 0.5, 0.1212, 0.666]], "relaxed_in": "r²SCAN", "starting_structure": "a calculated one from the Open Quantum Materials Database"}, "ground_state": {"method": "r²SCAN", "program": "our DFT code", "energy_above_hull_meV_per_atom": 12, "magnetic_order": "none"}, "notes_on_the_results": {"notes": ["At Y, Rh, Pd, Sn1 and Sn2, a coarser mesh of k-points may change the gradient by up to a quarter, or by 0.04 × 10²¹ V/m² where it is small.", "Where the asymmetry is near 1, Vzz's sign and axis say little."]}, "run_times": {"this_property": ["Our DFT code, r²SCAN single point with electric field gradients, 2 runs (9 atoms): 24 s (960 k-points) and 38 s (1,920 k-points) on 16 vCPUs (AMD EPYC)."]}}